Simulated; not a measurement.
{"formula": "Ta6MoCr", "space_group": "I4/mmm", "property": "electric field gradients and quadrupole couplings", "method": {"name": "r²SCAN", "program": "dft", "known_error": "In our tests on 74 crystals, none a known magnet or with a U, 83 quadrupole couplings lay typically 10% from the measured ones, but small ones can be far off, and in four salts with nearly degenerate d orbitals Fe's Mössbauer splittings were mostly 1.6 to 3 times too large."}, "notes": ["The gradients are for atoms at rest. Vzz is the tensor's principal value of largest size. A coupling is the size of eQVzz/h, for the isotope's tabulated quadrupole moment Q (Stone, IAEA, INDC(NDS)-0833, 2021). A site's number counts its element's sites in the structure's order.", "Spin–orbit coupling is left out, which can move the gradients at and beside Ta. In our tests it moved some heavy elements' by next to nothing, and Bi's in Bi₂Se₃ by over half.", "The gradients are those of the magnetic state, whose order, uneven filling of the orbitals or slight distortion can give a site a gradient or an asymmetry that the structure's symmetry forbids. Where it makes a site's atoms differ, the largest is given. An NQR line leaves out the hyperfine field of that order, which would split it.", "The remaining notes are on the crystal's structure and ground state.", "r²SCAN puts the magnetic metals Cr, Fe and Co too low in energy beside many of their compounds, so one that has been made can seem unstable, most of all where that element is among its competing phases.", "r²SCAN can give a metal moments that are too large, or that the real one lacks, and can choose the wrong order."], "caution": "Some of these results are doubtful; see the notes after them.", "values": {"sites": {"Ta1": {"Vzz_1e21_V_per_m2": 4.08, "asymmetry": 0.0, "isotope": "181Ta", "quadrupole_coupling_size_MHz": 313, "highest_NQR_line_MHz": 67.0}, "Ta2": {"Vzz_1e21_V_per_m2": -2.59, "asymmetry": 0.5, "isotope": "181Ta", "quadrupole_coupling_size_MHz": 199, "highest_NQR_line_MHz": 41.5}, "Mo": {"Vzz_1e21_V_per_m2": -2.88, "asymmetry": 0.0, "isotope": "95Mo", "quadrupole_coupling_size_MHz": 1.53, "highest_NQR_line_MHz": 0.46}, "Cr": {"Vzz_1e21_V_per_m2": 1.09, "asymmetry": 0.0, "Vzz_axis": "along c", "isotope": "53Cr", "quadrupole_coupling_size_MHz": 3.95, "highest_NQR_line_MHz": 1.98}}}, "structure": {"cell": {"a": 4.545, "c": 13.157}, "sites": [["Ta", "4e", 0, 0, 0.2515], ["Ta", "8g", 0, 0.5, 0.1181], ["Mo", "2a", 0, 0, 0], ["Cr", "2b", 0, 0, 0.5]], "relaxed_in": "r²SCAN", "starting_structure": "a calculated one from the Alexandria database"}, "ground_state": {"method": "r²SCAN", "program": "dft", "energy_above_hull_meV_per_atom": 56, "magnetic_order": "ferromagnetic", "kind_of_order_is_decided_in_this_method": false}, "notes_on_the_results": {"notes": ["By Löwdin's projections, Cr's d orbitals hold 5.14 electrons, and dxy + dx²−y² − (dxz + dyz)/2 − dz² is +0.09, with z along the axis of Vzz. These counts move charge from anions to cations, so they compare only between sites with like neighbours, and to about 0.03 electron. A positive imbalance makes Vzz more positive, but uneven p orbitals, which aren't counted, often outweigh it.", "At Ta1, Ta2 and Mo, a coarser mesh of k-points may change the gradient by up to a quarter, or by 0.04 × 10²¹ V/m² where it is small.", "The remaining notes are on the crystal's structure and ground state.", "The magnetic order is undecided, since the lowest states are too close to rank with confidence."]}, "run_times": {"this_property": ["r²SCAN single point with electric field gradients, 2 runs (8 atoms, spin-polarised): 36 s (1,600 k-points) and 50 s (3,087 k-points) on 16 vCPUs (AMD EPYC).", "r²SCAN single point (8 atoms, 1,024 k-points, spin-polarised): 29 s on 16 vCPUs (AMD EPYC).", "Together these used 31 vCPU-minutes."]}}